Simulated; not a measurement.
{"formula": "MgIn2Te4", "space_group": "P-42m", "property": "dielectric response", "method": {"name": "r²SCAN perturbation theory for the field, and r²SCAN+rVV10 finite displacements for the vibrations, at 0 K", "program": "dft", "known_error": "In our tests against measurements, in r²SCAN, electronic permittivities of main-group and closed-shell compounds were typically 4% too high (65 crystals), and static ones under 20 were 4% off (85, mostly measured at room temperature)."}, "notes": ["In our tests on crystals that have gaps under 1.5 eV and no Pb or Bi, the electronic permittivity was up to 40% off.", "The indices and the reflectance, at normal incidence, hold well below the gap and above the vibrations, and the polarisability is by Clausius and Mossotti's relation. A single permittivity is a mean over directions, and the single index and the reflectance follow from the mean electronic permittivity. The principal indices are listed lowest first, and the birefringence is their spread.", "Tensors have x along a and y in the plane of a and b, and a Born tensor is that of the atom at its site's listed position, with a row for each direction of the field.", "The listed frequencies are harmonic, at Γ and transverse, with each degenerate set given once. Stability away from Γ wasn't calculated.", "The static permittivity is for a cell that keeps its shape, so it leaves out any part from a piezoelectric strain.", "The values leave out spin–orbit coupling.", "The remaining notes are on the crystal's structure and ground state.", "The gap in r²SCAN+rVV10 is typically 20 to 30% too narrow, by our tests.", "With spin–orbit coupling a gap in r²SCAN+rVV10 is usually too narrow, so it needn't be nearer the real one than the gap without."], "caution": "Some of these results are doubtful; see the notes after them.", "structure": {"cell": {"a": 6.244, "c": 6.311}, "sites": [["Mg", "1a", 0, 0, 0], ["In", "2f", 0.5, 0, 0.5], ["Te", "4n", 0.2717, 0.2717, 0.2261]], "relaxed_in": "r²SCAN+rVV10", "starting_structure": "a calculated one from the Alexandria database"}, "values": {"static_permittivity": 10.6, "electronic_permittivity": 7.68, "ionic_permittivity": 2.89, "refractive_index": 2.77, "principal_refractive_indices": [2.739, 2.787, 2.787], "birefringence": 0.048, "reflectance_below_the_gap": 0.221, "electronic_polarisability_Å3_per_formula_unit": 40.5, "static_permittivity_tensor": [[10.9, 0, 0], [0, 10.9, 0], [0, 0, 9.89]], "electronic_permittivity_tensor": [[7.77, 0, 0], [0, 7.77, 0], [0, 0, 7.5]], "born_charges_e": [{"site": "Mg", "mean": 1.93, "tensor": [[1.73, 0, 0], [0, 1.73, 0], [0, 0, 2.34]]}, {"site": "In", "mean": 2.73, "tensor": [[2.88, 0, 0], [0, 2.98, 0], [0, 0, 2.31]]}, {"site": "Te", "mean": -1.85, "tensor": [[-1.9, 0.72, -0.25], [0.72, -1.9, -0.25], [-0.4, -0.4, -1.74]]}], "infrared_active_frequencies_cm-1": [48, 61, 68, 147, 168, 179, 224, 266], "permittivity_that_each_adds": [0.16, 0.29, 0.05, 1.03, 0.32, 0.52, 0.22, 0.3], "other_optical_frequencies_cm-1": [42, 104, 133, 134, 166], "highest_polar_longitudinal_frequency_cm-1": 275}, "ground_state": {"method": "r²SCAN+rVV10", "program": "dft", "energy_above_hull_meV_per_atom": 0, "magnetic_order": "none"}, "notes_on_the_results": {"notes": ["The least direct gap is only 1.26 eV in r²SCAN+rVV10, whose gaps are usually too narrow, so the electronic permittivity and the figures that grow with it may be too large. In our tests r²SCAN's ε∞ was 7% above measurement in GaAs, but 29% in Cu₂O, whose band edge has d states.", "Of the 2.89 that the ions add to the mean permittivity, 1.03 comes from the vibration at 147 cm⁻¹ (kinetic energy 50% In and 50% Te), 0.52 from that at 179 cm⁻¹ (64% In and 33% Te) and 0.32 from that at 168 cm⁻¹ (61% In and 39% Te). The lowest vibration that adds 0.1 or more is at 48 cm⁻¹ (70% Te and 22% In), and adds 0.16. The polar vibrations' mean frequency, weighted by what each adds and taken over inverse squares, is 109 cm⁻¹.", "The lowest optical vibration's kinetic energy is 50% Te and 50% In, and the highest one's 88% Mg."]}, "run_times": {"this_property": ["r²SCAN+rVV10 finite-difference Γ-point phonons with their ground state (7 atoms, 5×5×5 k-mesh): 84 s on 16 vCPUs (Intel Xeon).", "r²SCAN DFPT permittivity and Born charges with their ground state (7 atoms, 5×5×5 k-mesh, further k-points of its own for the field's response): 62 s on 16 vCPUs (Intel Xeon).", "Together these used 39 vCPU-minutes."]}}